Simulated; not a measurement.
{"formula": "BaGa4O7", "space_group": "Pmn2_1", "property": "infrared spectrum", "method": {"name": "r²SCAN, from the harmonic vibrations at Γ and the Born charges", "program": "dft", "known_error": "In our tests of r²SCAN on 200 measured infrared and Raman lines of 41 crystals, half of the frequencies were within 1.6% and nine in ten within 7%, soft ones worst, but no intensity was compared with a measurement."}, "notes": ["By symmetry, the optical modes are 17A2, seen in Raman spectra alone; and 18A1 + 16B1 + 18B2, seen in both Raman and infrared spectra.", "Only a few kinds of bond are examined in naming a mode's motion, so it may also stretch others.", "The lines are at their harmonic, transverse frequencies. Stability away from Γ wasn't calculated. Intensities are areas, averaged over directions and for a mole of the formula as it's written. A relative one has the largest as 100, and is null where symmetry forbids the line. Brackets give the direction of the field that is absorbed. Only the main shares of the kinetic energy are given.", "The remaining notes are on the crystal's structure and ground state.", "The gap in r²SCAN is typically 20 to 30% too narrow, by our tests."], "caution": "Some of these results are doubtful; see the notes after them.", "values": {"infrared_active_lines": 52, "strongest_line_cm-1": 718, "its_intensity_km_per_mol": 820, "total_intensity_km_per_mol": 6415, "highest_polar_longitudinal_frequency_cm-1": 797, "lines": [{"frequency_cm-1": 46, "symmetry": "A1 (∥ c)", "relative_intensity": 0, "raman_active": true, "kinetic_energy": "Ba 92%"}, {"frequency_cm-1": 49, "symmetry": "B1 (∥ a)", "relative_intensity": 0, "raman_active": true, "kinetic_energy": "Ga 67%, O 28%"}, {"frequency_cm-1": 52, "symmetry": "A2", "relative_intensity": null, "raman_active": true, "kinetic_energy": "Ga 61%, O 26%"}, {"frequency_cm-1": 56, "symmetry": "B2 (∥ b)", "relative_intensity": 8, "raman_active": true, "kinetic_energy": "Ba 83%"}, {"frequency_cm-1": 67, "symmetry": "B2 (∥ b)", "relative_intensity": 4, "raman_active": true, "kinetic_energy": "Ba 73%, Ga 19%"}, {"frequency_cm-1": 72, "symmetry": "B1 (∥ a)", "relative_intensity": 11, "raman_active": true, "kinetic_energy": "Ba 66%, Ga 20%"}, {"frequency_cm-1": 83, "symmetry": "A1 (∥ c)", "relative_intensity": 10, "raman_active": true, "kinetic_energy": "Ba 66%, Ga 21%"}, {"frequency_cm-1": 94, "symmetry": "A2", "relative_intensity": null, "raman_active": true, "kinetic_energy": "Ba 84%"}, {"frequency_cm-1": 111, "symmetry": "B2 (∥ b)", "relative_intensity": 0, "raman_active": true, "kinetic_energy": "Ga 59%, O 41%"}, {"frequency_cm-1": 111, "symmetry": "A1 (∥ c)", "relative_intensity": 0, "raman_active": true, "kinetic_energy": "Ga 50%, O 39%"}, {"frequency_cm-1": 113, "symmetry": "A2", "relative_intensity": null, "raman_active": true, "kinetic_energy": "Ga 64%, O 36%"}, {"frequency_cm-1": 125, "symmetry": "A2", "relative_intensity": null, "raman_active": true, "kinetic_energy": "Ga 57%, O 42%"}, {"frequency_cm-1": 133, "symmetry": "B2 (∥ b)", "relative_intensity": 2, "raman_active": true, "kinetic_energy": "Ga 54%, O 32%"}, {"frequency_cm-1": 137, "symmetry": "B1 (∥ a)", "relative_intensity": 0, "raman_active": true, "kinetic_energy": "Ga 69%, O 31%"}, {"frequency_cm-1": 141, "symmetry": "A1 (∥ c)", "relative_intensity": 0, "raman_active": true, "kinetic_energy": "Ga 52%, O 47%"}, {"frequency_cm-1": 150, "symmetry": "A2", "relative_intensity": null, "raman_active": true, "kinetic_energy": "Ga 76%, O 23%"}, {"frequency_cm-1": 158, "symmetry": "B2 (∥ b)", "relative_intensity": 0, "raman_active": true, "kinetic_energy": "O 84%"}, {"frequency_cm-1": 159, "symmetry": "A1 (∥ c)", "relative_intensity": 0, "raman_active": true, "kinetic_energy": "O 65%, Ga 34%"}, {"frequency_cm-1": 170, "symmetry": "B1 (∥ a)", "relative_intensity": 3, "raman_active": true, "kinetic_energy": "O 69%, Ga 31%"}, {"frequency_cm-1": 180, "symmetry": "A2", "relative_intensity": null, "raman_active": true, "kinetic_energy": "O 56%, Ga 43%"}, {"frequency_cm-1": 197, "symmetry": "A1 (∥ c)", "relative_intensity": 3, "raman_active": true, "kinetic_energy": "Ga 62%, O 37%"}, {"frequency_cm-1": 208, "symmetry": "B2 (∥ b)", "relative_intensity": 12, "raman_active": true, "kinetic_energy": "Ga 55%, O 45%"}, {"frequency_cm-1": 208, "symmetry": "B1 (∥ a)", "relative_intensity": 4, "raman_active": true, "kinetic_energy": "Ga 62%, O 38%"}, {"frequency_cm-1": 209, "symmetry": "A1 (∥ c)", "relative_intensity": 10, "raman_active": true, "kinetic_energy": "O 62%, Ga 38%"}, {"frequency_cm-1": 213, "symmetry": "A2", "relative_intensity": null, "raman_active": true, "kinetic_energy": "Ga 76%, O 24%"}, {"frequency_cm-1": 226, "symmetry": "B2 (∥ b)", "relative_intensity": 16, "raman_active": true, "kinetic_energy": "O 67%, Ga 33%"}, {"frequency_cm-1": 229, "symmetry": "A2", "relative_intensity": null, "raman_active": true, "kinetic_energy": "O 63%, Ga 36%"}, {"frequency_cm-1": 237, "symmetry": "B1 (∥ a)", "relative_intensity": 2, "raman_active": true, "kinetic_energy": "O 55%, Ga 43%"}, {"frequency_cm-1": 237, "symmetry": "A1 (∥ c)", "relative_intensity": 3, "raman_active": true, "kinetic_energy": "Ga 65%, O 34%"}, {"frequency_cm-1": 248, "symmetry": "B1 (∥ a)", "relative_intensity": 1, "raman_active": true, "kinetic_energy": "Ga 69%, O 31%"}, {"frequency_cm-1": 254, "symmetry": "A1 (∥ c)", "relative_intensity": 41, "raman_active": true, "kinetic_energy": "O 62%, Ga 37%"}, {"frequency_cm-1": 271, "symmetry": "B2 (∥ b)", "relative_intensity": 24, "raman_active": true, "kinetic_energy": "Ga 60%, O 39%"}, {"frequency_cm-1": 272, "symmetry": "B2 (∥ b)", "relative_intensity": 1, "raman_active": true, "kinetic_energy": "Ga 52%, O 47%"}, {"frequency_cm-1": 277, "symmetry": "B1 (∥ a)", "relative_intensity": 4, "raman_active": true, "kinetic_energy": "Ga 60%, O 40%"}, {"frequency_cm-1": 285, "symmetry": "B2 (∥ b)", "relative_intensity": 4, "raman_active": true, "kinetic_energy": "Ga 59%, O 40%"}, {"frequency_cm-1": 297, "symmetry": "A2", "relative_intensity": null, "raman_active": true, "kinetic_energy": "Ga 55%, O 44%"}, {"frequency_cm-1": 302, "symmetry": "A1 (∥ c)", "relative_intensity": 0, "raman_active": true, "kinetic_energy": "Ga 52%, O 47%"}, {"frequency_cm-1": 311, "symmetry": "A2", "relative_intensity": null, "raman_active": true, "kinetic_energy": "O 70%, Ga 30%"}, {"frequency_cm-1": 318, "symmetry": "A1 (∥ c)", "relative_intensity": 2, "raman_active": true, "kinetic_energy": "O 69%, Ga 30%"}, {"frequency_cm-1": 364, "symmetry": "B1 (∥ a)", "relative_intensity": 8, "raman_active": true, "kinetic_energy": "O 61%, Ga 39%"}, {"frequency_cm-1": 372, "symmetry": "B2 (∥ b)", "relative_intensity": 11, "raman_active": true, "kinetic_energy": "O 62%, Ga 38%"}, {"frequency_cm-1": 491, "symmetry": "B1 (∥ a)", "relative_intensity": 0, "raman_active": true, "kinetic_energy": "O 82%, Ga 18%", "motion": "stretches Ga–O"}, {"frequency_cm-1": 501, "symmetry": "B2 (∥ b)", "relative_intensity": 7, "raman_active": true, "kinetic_energy": "O 82%, Ga 18%", "motion": "stretches Ga–O"}, {"frequency_cm-1": 509, "symmetry": "A2", "relative_intensity": null, "raman_active": true, "kinetic_energy": "O 71%, Ga 29%", "motion": "stretches Ga–O"}, {"frequency_cm-1": 517, "symmetry": "A1 (∥ c)", "relative_intensity": 87, "raman_active": true, "kinetic_energy": "O 74%, Ga 26%", "motion": "stretches Ga–O"}, {"frequency_cm-1": 518, "symmetry": "B1 (∥ a)", "relative_intensity": 91, "raman_active": true, "kinetic_energy": "O 74%, Ga 25%", "motion": "stretches Ga–O"}, {"frequency_cm-1": 530, "symmetry": "A2", "relative_intensity": null, "raman_active": true, "kinetic_energy": "O 85%", "motion": "stretches Ga–O"}, {"frequency_cm-1": 534, "symmetry": "A1 (∥ c)", "relative_intensity": 5, "raman_active": true, "kinetic_energy": "O 78%, Ga 22%", "motion": "stretches Ga–O"}, {"frequency_cm-1": 544, "symmetry": "B2 (∥ b)", "relative_intensity": 43, "raman_active": true, "kinetic_energy": "O 76%, Ga 24%", "motion": "stretches Ga–O"}, {"frequency_cm-1": 548, "symmetry": "A1 (∥ c)", "relative_intensity": 29, "raman_active": true, "kinetic_energy": "O 84%, Ga 16%", "motion": "stretches Ga–O"}, {"frequency_cm-1": 566, "symmetry": "B2 (∥ b)", "relative_intensity": 3, "raman_active": true, "kinetic_energy": "O 86%", "motion": "stretches Ga–O"}, {"frequency_cm-1": 590, "symmetry": "B1 (∥ a)", "relative_intensity": 13, "raman_active": true, "kinetic_energy": "O 89%", "motion": "stretches Ga–O"}, {"frequency_cm-1": 592, "symmetry": "A2", "relative_intensity": null, "raman_active": true, "kinetic_energy": "O 89%", "motion": "stretches Ga–O"}, {"frequency_cm-1": 598, "symmetry": "A1 (∥ c)", "relative_intensity": 48, "raman_active": true, "kinetic_energy": "O 88%", "motion": "stretches Ga–O"}, {"frequency_cm-1": 603, "symmetry": "B2 (∥ b)", "relative_intensity": 96, "raman_active": true, "kinetic_energy": "O 88%", "motion": "stretches Ga–O"}, {"frequency_cm-1": 615, "symmetry": "A2", "relative_intensity": null, "raman_active": true, "kinetic_energy": "O 92%", "motion": "stretches Ga–O"}, {"frequency_cm-1": 618, "symmetry": "A1 (∥ c)", "relative_intensity": 1, "raman_active": true, "kinetic_energy": "O 92%", "motion": "stretches Ga–O"}, {"frequency_cm-1": 643, "symmetry": "B1 (∥ a)", "relative_intensity": 15, "raman_active": true, "kinetic_energy": "O 94%", "motion": "stretches Ga–O"}, {"frequency_cm-1": 654, "symmetry": "B2 (∥ b)", "relative_intensity": 3, "raman_active": true, "kinetic_energy": "O 93%", "motion": "stretches Ga–O"}, {"frequency_cm-1": 716, "symmetry": "A2", "relative_intensity": null, "raman_active": true, "kinetic_energy": "O 87%", "motion": "stretches Ga–O"}, {"frequency_cm-1": 718, "symmetry": "B1 (∥ a)", "relative_intensity": 100, "raman_active": true, "kinetic_energy": "O 87%", "motion": "stretches Ga–O"}, {"frequency_cm-1": 721, "symmetry": "A1 (∥ c)", "relative_intensity": 15, "raman_active": true, "kinetic_energy": "O 87%", "motion": "stretches Ga–O"}, {"frequency_cm-1": 735, "symmetry": "B1 (∥ a)", "relative_intensity": 0, "raman_active": true, "kinetic_energy": "O 95%", "motion": "stretches Ga–O"}, {"frequency_cm-1": 736, "symmetry": "B2 (∥ b)", "relative_intensity": 19, "raman_active": true, "kinetic_energy": "O 95%", "motion": "stretches Ga–O"}, {"frequency_cm-1": 747, "symmetry": "A2", "relative_intensity": null, "raman_active": true, "kinetic_energy": "O 98%", "motion": "stretches Ga–O"}, {"frequency_cm-1": 754, "symmetry": "A1 (∥ c)", "relative_intensity": 12, "raman_active": true, "kinetic_energy": "O 96%", "motion": "stretches Ga–O"}, {"frequency_cm-1": 772, "symmetry": "B1 (∥ a)", "relative_intensity": 0, "raman_active": true, "kinetic_energy": "O 91%", "motion": "stretches Ga–O"}, {"frequency_cm-1": 777, "symmetry": "A2", "relative_intensity": null, "raman_active": true, "kinetic_energy": "O 88%", "motion": "stretches Ga–O"}, {"frequency_cm-1": 790, "symmetry": "B2 (∥ b)", "relative_intensity": 5, "raman_active": true, "kinetic_energy": "O 84%, Ga 16%", "motion": "stretches Ga–O"}]}, "structure": {"cell": {"a": 13.109, "b": 5.237, "c": 4.985}, "sites": [["Ba", "2a", 0, 0.1772, 0], ["Ga", "4b", 0.1172, 0.6782, 0.4955], ["Ga", "4b", 0.249, 0.1871, 0.4841], ["O", "2a", 0, 0.8244, 0.3799], ["O", "4b", 0.1265, 0.7232, 0.8597], ["O", "4b", 0.1282, 0.3399, 0.4109], ["O", "4b", 0.2319, 0.8505, 0.3551]], "relaxed_in": "r²SCAN", "starting_structure": "a calculated one from the Alexandria database"}, "ground_state": {"method": "r²SCAN", "program": "dft", "energy_above_hull_meV_per_atom": 37, "magnetic_order": "none"}, "notes_on_the_results": {"notes": ["The second strongest line, at 603 cm⁻¹, is 96% as strong as the strongest, so a small error could make them change places.", "The Born charges, as means over directions and each element's atoms, are 2.74 for Ba, 2.69 for Ga and −1.93 for O. A line's dipole needn't follow from the mean Born charges, since their principal values run from −2.51 to −1.31 for O.", "The remaining notes are on the crystal's structure and ground state.", "The crystal lies 37 meV per atom above another structure of this formula, one built by analogy with a form of BaFe₄O₇, in space group P6_3/m."]}, "run_times": {"this_property": ["r²SCAN DFPT Γ-point phonons, permittivity and Born charges with their ground state (24 atoms, 32 k-points, further k-points of its own for the field's response): 2.0 min on 16 vCPUs (AMD EPYC)."]}}